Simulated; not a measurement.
{"formula": "InTi4S8", "space_group": "F-43m", "property": "plasma frequency and Fermi velocity", "method": {"name": "r²SCAN", "program": "The DFT code and BoltzTraP2 26.3.1", "known_error": "In our tests on 28 metals, its plasma frequencies missed the measured ones by 13% in the median and were mostly too high, most of all in the magnets Fe and FeSn, at 1.7 and 2.6 times the measured."}, "notes": ["BoltzTraP2 interpolated the bands from 120 irreducible k-points. The sums over the Fermi surface are at 300 K, without spin–orbit coupling, averaged over magnetic domains. The plasma frequency is Drude's, unscreened. All electrons are taken to have one mean free path λ, which isn't calculated. Correlations that make electrons heavier are left out.", "These are the figures of the magnetic order that is given, and can change much with that order.", "The remaining notes are on the crystal's structure and ground state.", "r²SCAN can give a metal moments that are too large, or that the real one lacks, and can choose the wrong order."], "caution": "Some of these results are doubtful; see the notes after them.", "structure": {"cell": {"a": 10.185}, "sites": [["In", "4a", 0, 0, 0], ["Ti", "16e", 0.3887, 0.3887, 0.3887], ["S", "16e", 0.1387, 0.1387, 0.1387], ["S", "16e", 0.6223, 0.6223, 0.6223]], "relaxed_in": "r²SCAN", "starting_structure": "a calculated one, made by putting other elements into a structure from the Materials Project or the Crystallography Open Database and relaxing it with the learned potential PET-OMat"}, "values": {"plasma_frequency_eV": 0.36, "rms_fermi_velocity_1e5_m_per_s": 0.97, "resistivity_times_mean_free_path_1e-16_ohm_m2": 390}, "ground_state": {"method": "r²SCAN", "program": "dft", "energy_above_hull_meV_per_atom": 2, "magnetic_order": "antiferromagnetic"}, "notes_on_the_results": {"notes": ["On their own k-mesh, these sums have 0.11 states per eV and atom at the Fermi level.", "In this method it has few carriers, whose number rests on a slight overlap of the bands, so these figures are only rough.", "The remaining notes are on the crystal's structure and ground state.", "The ground state's bands, in r²SCAN, touch or overlap only slightly, and that functional can close a real gap."]}, "run_times": {"this_property": ["r²SCAN single point with band energies, 5 runs (26 atoms, 216 k-points, spin-polarised): from 39 s (bands at 24 k-points) to 3.1 min (bands at 320 k-points) on 16 vCPUs (AMD EPYC), summing to 9.4 min.", "BoltzTraP2, band interpolation and Boltzmann transport, 3 runs (26 atoms): from 2 s (16 bands, 24 irreducible k-points) to 3 s (18 bands, 120 irreducible k-points) on 4 vCPUs (AMD EPYC), summing to 7 s.", "Together these used 2.5 vCPU-hours."]}}